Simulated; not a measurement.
{"material": "amorphous Nb₄₀Ta₃₀Ti₃₀ oxide", "nominal_atomic_percent": {"Nb": 11.94, "O": 70.15, "Ta": 8.96, "Ti": 8.96}, "how_its_cells_were_made": "The learned potential PET-MAD-S 1.6 cooled 6 melts of about 100 atoms (starting temperature 4100 to 4400 K) at 90 to 97 K/ps, with its pressure corrected to DFT's, to 45% of their starting temperature, and then to 300 K in a few ps. VASP, in r²SCAN+rVV10 without spin, then relaxed each glass's atoms and volume at 0 K. Springs kept the hot anions from pairing. So fast a quench leaves more disorder than a real glass has, and the composition may really crystallise or unmix.", "cell": "Number 5 of 6. One cell's values scatter about the glass's.", "atoms_in_the_cell": {"Nb": 11, "O": 68, "Ta": 9, "Ti": 9}, "structure": {"method": "A learned potential's quench, last relaxed in r²SCAN+rVV10 by our DFT code.", "cubic_cell_side_angstrom": 11.126, "positions_angstrom": {"Nb": [[6.12, 2.0, 4.44], [6.75, 5.97, 7.64], [3.13, 7.04, 0.19], [10.06, 3.81, 0.84], [0.74, 7.19, 4.42], [2.51, 4.47, 5.57], [10.49, 6.1, 7.26], [3.08, 2.45, 8.81], [6.55, 10.68, 6.99], [10.21, 2.62, 8.51], [10.68, 7.96, 10.53]], "O": [[10.17, 1.74, 6.75], [3.7, 2.94, 1.51], [3.33, 10.6, 3.51], [1.33, 7.74, 11.08], [1.43, 1.22, 0.08], [6.36, 1.6, 6.46], [3.52, 8.49, 1.45], [7.52, 5.34, 3.88], [1.12, 1.85, 8.29], [2.77, 8.35, 6.98], [9.48, 8.59, 1.03], [6.29, 0.4, 3.59], [10.11, 6.37, 0.34], [9.29, 9.04, 9.48], [8.62, 6.25, 7.55], [10.66, 7.41, 3.09], [5.03, 7.07, 10.85], [2.96, 0.46, 9.13], [4.77, 10.41, 6.79], [6.61, 9.47, 10.68], [7.89, 2.74, 4.65], [5.57, 4.66, 0.77], [10.74, 4.3, 7.8], [4.12, 9.18, 9.16], [10.9, 7.0, 8.88], [3.36, 4.23, 3.96], [1.22, 9.9, 8.48], [10.2, 0.71, 9.26], [5.77, 3.35, 3.19], [7.15, 6.87, 9.49], [7.6, 10.13, 5.54], [3.06, 5.63, 1.31], [7.28, 0.58, 8.54], [8.58, 10.5, 2.8], [7.49, 6.61, 1.24], [3.16, 3.58, 7.39], [11.11, 11.02, 2.22], [7.94, 8.01, 3.43], [6.55, 4.24, 6.75], [0.06, 9.97, 10.94], [1.63, 2.74, 5.59], [10.97, 7.56, 6.03], [8.31, 4.33, 0.01], [8.6, 0.14, 0.13], [2.4, 0.22, 6.36], [9.55, 4.98, 2.45], [5.11, 6.98, 8.07], [8.36, 2.89, 8.65], [9.81, 5.19, 5.52], [6.86, 9.26, 8.16], [0.8, 3.98, 1.33], [10.67, 3.24, 10.25], [9.85, 2.22, 1.66], [1.19, 5.42, 4.42], [1.56, 5.78, 6.94], [4.99, 6.22, 3.14], [5.02, 2.22, 8.93], [6.36, 4.55, 9.12], [4.2, 1.8, 4.82], [5.56, 8.78, 3.74], [3.93, 5.65, 6.15], [2.86, 6.39, 9.45], [10.51, 2.91, 4.03], [2.39, 8.05, 4.08], [2.63, 3.44, 10.25], [1.87, 1.83, 2.86], [6.5, 6.9, 5.92], [0.66, 0.52, 4.65]], "Ta": [[0.78, 0.14, 9.78], [6.89, 5.51, 10.92], [4.47, 4.46, 2.35], [3.17, 6.66, 7.62], [6.51, 6.86, 4.06], [6.58, 2.82, 8.05], [9.11, 4.15, 4.2], [7.99, 10.33, 9.77], [3.03, 10.12, 7.81]], "Ti": [[3.76, 8.88, 3.17], [7.26, 9.84, 3.76], [0.11, 1.48, 3.11], [5.67, 8.28, 9.59], [0.74, 1.37, 6.33], [9.17, 6.92, 1.91], [2.05, 2.77, 0.86], [2.71, 0.91, 4.37], [9.71, 10.41, 1.35]]}}, "density": {"method": "The volume that VASP's r²SCAN+rVV10 gave after the learned potential's quench.", "known_error": "It was 4% from the measured density (root mean square) in 45 oxide glasses and dense films.", "g_per_cm3": 5.03}, "thermal_conductivity": {"method": "Calculated by the harmonic theory of Allen and Feldman, in r²SCAN+rVV10 without spin, by our plane-wave PAW DFT code. That relaxed the cell's atoms again at its volume, to 0.003 eV/Å, and found its force constants by perturbation theory, at 500 eV and Γ. They were interpolated to 4×4×4 wavevectors, with the long-ranged forces of the Born charges. A mode's diffusivity sums its couplings to the others by the heat flux, and we gave that sum's delta function a Gaussian's standard deviation of 1.2 meV, which is four spacings of the lower half of the modes. The modes have Bose–Einstein statistics, and the structure is frozen at every temperature. Anharmonicity, the long free paths of sound waves, any electrons' heat and a film's interfaces are left out.", "known_error": "It usually reads low, and it failed its check on films. For about 55 bulk oxide glasses at room temperature, it gave a median 0.8 of the measured value, and 0.65 to 1.1 for eight in ten. About a quarter of those were measured as diffusivities, which we multiplied by our own heat capacities. For 19 oxide and nitride films the median was 0.8 too, but that range was 0.5 to 1.6, and it predicted the changes between one laboratory's films no better than assuming none. In–Zn and In–Ga–Zn oxides read 0.45 to 0.75, and no oxide of Hf or Zr could be checked. Other temperatures are nearly unchecked, and the cold values can be much lower still, as Si₃N₄'s was at 100 K.", "at_300_k_w_per_m_k": 0.767, "along_x_y_and_z_at_300_k_w_per_m_k": [0.774, 0.726, 0.8], "by_temperature_w_per_m_k": {"100 K": 0.403, "150 K": 0.544, "200 K": 0.643, "250 K": 0.714, "300 K": 0.767, "400 K": 0.836, "500 K": 0.878, "600 K": 0.904}}, "dielectric_response": {"method": "Perturbation theory in r²SCAN+rVV10 by our DFT code, on a shifted 2×2×2 mesh, with the ions' part from the harmonic modes at Γ. One soft mode can dominate that part in a cell.", "known_error": "These weren't themselves checked against measurements. In 356 oxide cells both constants were a median 2% above those of a method in VASP, whose static constant erred by about 25% against measured oxides. That one was 1.6 to 1.8 times too high for five of nine films with much La or Zr, and only 0.4 to 0.6 of the four highest measured constants, those of Nb₂O₅, SrTa₂O₆, LaLuO₃ and a bismuth borate.", "electronic_dielectric_constant": 4.56, "static_dielectric_constant": 23.0, "mean_born_charges_e": {"Nb": 6.43, "O": -2.61, "Ta": 6.45, "Ti": 5.42}}, "run_times": ["r²SCAN+rVV10 relaxation, perturbation theory with a field and Allen–Feldman sums in our DFT code (97 atoms): 549 s on 16 vCPUs (AMD EPYC)."]}